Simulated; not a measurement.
{"formula": "BaLaZn4", "space_group": "P6/mmm", "property": "electric field gradients and quadrupole couplings", "method": {"name": "r²SCAN", "program": "dft", "known_error": "In our tests on 74 crystals, 83 quadrupole couplings of various elements lay typically 10% from the measured ones, and within 25% four times in five, though small ones can be far off."}, "notes": ["The gradients are for atoms at rest. Vzz is the tensor's principal value of largest size. A coupling is the size of eQVzz/h, for the isotope's tabulated quadrupole moment Q (Stone, IAEA, INDC(NDS)-0833, 2021)."], "caution": "Some of these results are doubtful; see the notes after them.", "values": {"sites": {"Ba": {"Vzz_1e21_V_per_m2": -6.03, "asymmetry": 0.0, "isotope": "137Ba", "quadrupole_coupling_size_MHz": 34.4, "highest_NQR_line_MHz": 17.2}, "La": {"Vzz_1e21_V_per_m2": 12.5, "asymmetry": 0.0, "Vzz_axis": "along c", "isotope": "139La", "quadrupole_coupling_size_MHz": 62.2, "highest_NQR_line_MHz": 13.3}, "Zn": {"Vzz_1e21_V_per_m2": 6.09, "asymmetry": 0.0, "isotope": "67Zn", "quadrupole_coupling_size_MHz": 18.0, "highest_NQR_line_MHz": 5.39}}}, "structure": {"cell": {"a": 4.711, "c": 7.936}, "sites": [["Ba", "1a", 0, 0, 0], ["La", "1b", 0, 0, 0.5], ["Zn", "4h", "1/3", "2/3", 0.3043]], "relaxed_in": "r²SCAN", "starting_structure": "a guess, made by putting other elements into another crystal's structure, and relaxing or resizing it with learned potentials"}, "ground_state": {"method": "r²SCAN", "program": "dft", "energy_above_hull_meV_per_atom": 3, "magnetic_order": "none"}, "notes_on_the_results": {"notes": ["At Ba and Zn, a coarser mesh of k-points may change the gradient by up to a quarter, or by 0.04 × 10²¹ V/m² where it is small."]}, "run_times": {"this_property": ["r²SCAN single point with electric field gradients (6 atoms, 3,179 k-points): 9 s on 16 vCPUs (AMD EPYC).", "r²SCAN single point with electric field gradients (6 atoms, 1,568 k-points): 18 s on 4 vCPUs (AMD EPYC).", "Together these used 3.6 vCPU-minutes."]}}